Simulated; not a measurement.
{"formula": "Ba6Au3N2", "space_group": "I4/mmm", "property": "optical response and colour of a metal", "method": {"name": "r²SCAN", "program": "dft", "known_error": "In our tests on 21 metals, its reflectance near 633 nm missed the measured one by 4 percentage points in the median, but by 19 to 28 in copper, TiN and AuAl₂, and in an earlier test by 38 in VN."}, "notes": ["The spectrum is that of independent particles, without local fields or spin–orbit coupling. The free electrons' damping isn't calculated, but taken as 0.1 eV. The transitions between bands are smeared by 0.1 eV, and their lifetimes, which would smooth peaks and dips, are left out.", "A reflectance is a flat surface's at normal incidence, and the colour is that of its mirror reflection in daylight. They and ε are means over polarisations. The film is free-standing and has that mean ε, and the sunlight is AM1.5G. The sphere is far smaller than the wavelength, and a value for a range is a mean over photon energy. The dip is the lowest clear local minimum from 390 to 750 nm, and its place is only rough.", "r²SCAN puts the filled d bands of Au too high, so any transitions from them begin too low, in a true metal by some tenths of an eV.", "The lowest plasmon is taken as the first energy at which ε₁ rises through zero with an ε₂ under 2, or under 5 if that zero is sharp. The strongest peak of energy loss can lie far higher."], "structure": {"cell": {"a": 5.22, "c": 27.168}, "sites": [["Ba", "4e", 0, 0, 0.3019], ["Ba", "8g", 0, 0.5, 0.0841], ["Au", "2a", 0, 0, 0], ["Au", "4e", 0, 0, 0.172], ["N", "4e", 0, 0, 0.3904]], "relaxed_in": "r²SCAN", "starting_structure": "a calculated one from the Alexandria database"}, "values": {"unscreened_plasma_energy_of_free_electrons_eV": 2.19, "least_unscreened_plasma_energy_over_polarisations_eV": 1.7, "polarisation_of_plasmon_and_onset": "across c", "lowest_plasmon_eV": 7.21, "interband_onset_eV": null, "reflectance_percent": {"450 nm": 17, "550 nm": 31, "633 nm": 29, "650 nm": 31}, "permittivity_at_633_nm": {"ε1": 1.4, "ε2": 4.6}, "dip_in_reflectance": {"wavelength_nm": 620, "reflectance_percent": 28}, "interband_ε2": {"0.5 eV": 40, "0.75 eV": 10, "1 eV": 10, "1.25 eV": 13, "1.5 eV": 8.5, "2 eV": 5.0, "3 eV": 2.8, "5 eV": 5.6}, "colour_CIELAB": {"L*": 61, "a*": -6, "b*": 18, "C*": 19}, "sunlight_absorbed_by_an_opaque_piece_percent": 60, "daylight_through_a_10_nm_film_percent": 59, "width_of_hyperbolic_range_eV": 0.0, "absorption_of_a_small_sphere_in_water_um2_per_um3": {"400 to 700 nm": 26, "700 to 1350 nm": 16}, "mean_interband_ε2_from_800_to_2500_nm": 13}, "ground_state": {"method": "r²SCAN", "program": "dft", "energy_above_hull_meV_per_atom": 87, "magnetic_order": "none"}, "notes_on_the_results": {"notes": ["The free electrons' plasma energy is 2.19 eV (2.4 across c and 1.7 along c). The plasmon is given for light polarised across c, where the crystal conducts best. That polarisation's ε₁ first rises through zero at 1.10 eV, but with an ε₂ of 7.9 that is too damped to count as a plasmon. The lowest zero that is sharp, or has little loss, is the plasmon at 7.21 eV. By axis, the lowest plasmons are: 7.21 eV (a zero at 1.10 eV is too damped) across c and 7.22 eV (a zero at 0.29 eV is too damped) along c.", "Up to 8 eV, the mean ε₂ of the transitions between bands has local peaks of 13 at 1.3 eV, 6.2 at 2.2 eV and 7.1 at 4.6 eV. For light polarised across c, the ε₂ of the transitions between bands is already over 1 at 0.3 eV, the lowest energy that is looked at, so no onset is given. A clear window, in which it stays under 1 just above the plasmon, is looked for only where the plasmon lies under 5 eV.", "At 633 nm, by axis, ε is −0.29 + 3.9i across c and 4.9 + 6.2i along c.", "Between 0.5 and 5 eV, a small sphere of it in water absorbs with its most prominent peak at 1.66 eV, where its cross-section for each volume is 31 μm² per μm³ and ε is −2.5 + 4.8i for the polarisation that absorbs most. By 5 eV that cross-section has risen further, to 57. The sphere's plasmon needs ε₁ near −3.5 and a small ε₂.", "From 2.46 eV to 2.83 eV, ε₁ is negative for one polarisation and positive for another, and that is the widest of several such stretches. But to count as hyperbolic it has to be larger in size than ε₂ in both, and no such range is 0.05 eV wide. Within that stretch it comes nearest at 2.68 eV, where ε is 1.7 + 1.7i across c and −1.4 + 6.1i along c."]}, "run_times": {"this_property": ["r²SCAN single point with independent-particle optics (11 atoms, 243 k-points, 193 bands, k·p interpolation between the k-points): 3.7 min on 4 vCPUs (Intel Xeon)."]}}